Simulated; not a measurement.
{"formula": "BaTiO3", "space_group": "Pm-3m", "property": "barrier to an ion's migration", "of": {"ion": "Ba", "charge": 2, "mechanism": "interstitial", "path": "the easiest that leads in all three directions"}, "method": {"name": "r²SCAN in a supercell, on paths from nudged elastic bands in the learned potential PET-MAD", "program": "The DFT code, with UPET 0.3.1 and ASE 3.30 for the paths", "known_error": "For insulators' own interstitials we have compared only four barriers with measurements, and plain r²SCAN was 0.2 to 0.4 eV too low for F in three fluorites, and 0.06 for Ag in AgBr."}, "notes": ["The barrier is the least energy, above the lowest form of one isolated interstitial, at which the hops that were found join into one network in three directions. The energy to make the interstitial, its binding to other defects, and zero-point motion are left out.", "The supercell has 80 atoms and repeats every 11.3 Å, with the crystal's lattice held. The interstitial is made by adding Ba²⁺, against a uniform background charge, so no polaron goes with it.", "The potential's own values, the hops' lengths and the size corrections come from structures that the learned potential PET-MAD relaxed and DFT didn't. The potential was trained on r²SCAN, and has no notion of charge.", "Each energy has its own size correction, for the strain between the defect and its periodic copies, which the potential finds in a cell of 320 atoms.", "Fixed settings of the search for hops, unless a run says otherwise: BFGS relaxes the defect's forms to 0.015 eV/Å or for 150 steps, whichever comes first. A band starts with 5 to 9 images between its ends, and has springs of 1 eV/Å² and the improved tangent. FIRE moves it to 0.3 eV/Å or for 25 steps, and then, with its top image climbing and looser limits for the others, to 0.04 eV/Å or for 80 steps. A band that passes a resting place is split there. A top image that hasn't settled is then moved on its own, by BFGS. A hop is given up if its ends relax to other places, if over 0.12 eV/Å is left on its top image, or if an atom jumps over 2.2 Å between images. In a larger cell BFGS relaxes each form and saddle to 0.01 eV/Å or for 110 steps, with a saddle kept from moving along its band. Any band still running 120 minutes into the search is stopped, and so is any relaxation at 180 minutes.", "Fixed settings of DFT's correction of a hop: it takes up to 10 quasi-Newton steps, which start from the potential's force constants and move no atom over 0.2 Å. They end once the next is predicted to change the energy by under 0.02 eV, or 0.06 after the last that is allowed, and that change is added. A saddle whose first forces reach 0.15 eV/Å (rms) is also tested by a step off it.", "The remaining notes are on the crystal's structure and ground state.", "A measured crystal that otherwise matches it is reported with a distortion to a lower symmetry, which the calculated one lacks.", "The crystal lies 9 meV per atom above another structure of this formula, a measured one (COD 9016624) in space group R3m.", "A real form can lie above another if it is made at high pressure or temperature. DFT can also misrank two forms, as r²SCAN puts rutile above anatase, and hcp Co above bcc.", "The gap in r²SCAN is typically 20 to 30% too narrow, by our tests."], "caution": "Some of these results are doubtful; see the notes after them.", "values": {"barrier_in_all_three_directions_eV": 0.78, "hops_calculated_in_DFT": [{"between": "two like forms of the interstitial", "only_turns_in_place": true, "atoms_move_by_Å": [1.92, 1.76], "saddle_above_the_lowest_form_eV": 0.78}], "neighbours_of_the_ion_that_moves_farthest": {"at_the_limiting_saddle": "3 O at 2.14 to 2.35 Å and 2 Ti at 2.70 to 3.01 Å", "nearest_other_atom_there": "Ba at 2.62 Å", "nearest_O_there_had_they_not_moved": "1.59 to 2.12 Å"}, "size_correction_in_the_barrier_eV": -0.12, "by_the_learned_potential_alone": {"barrier_in_all_three_directions_eV": 1.03, "energies_along_the_limiting_hop_without_size_correction_eV": [0.0, 0.19, 0.71, 1.15, 0.73, 0.22, 0.02], "limiting_hop_bows_by_Å": 0.6}}, "structure": {"cell": {"a": 3.994}, "sites": [["Ba", "1a", 0, 0, 0], ["Ti", "1b", 0.5, 0.5, 0.5], ["O", "3c", 0, 0.5, 0.5]], "relaxed_in": "r²SCAN", "starting_structure": "a calculated one from the Materials Project"}, "ground_state": {"method": "r²SCAN", "program": "dft", "energy_above_hull_meV_per_atom": 9, "magnetic_order": "none"}, "notes_on_the_results": {"notes": ["In PET-MAD the perfect supercell is slightly unstable: relaxed from small random shifts, its atoms end up to 0.12 Å from their sites, and its energy falls by 6.8 meV per atom, or 0.55 eV in all. The hops are those of the distorted supercell, with one of each kind standing for the rest, though sites that should be alike differ by 0.02 eV.", "As the potential relaxes it, without DFT, the interstitial is a pair of Ba atoms 2.61 Å apart, in place of one on a site of Ba.", "The path also needs 1 other kind of hop, with a lower saddle, which this calculation left to the potential.", "On the potential's interstitial and saddle, r²SCAN found forces of 0.14 eV/Å (rms). Relaxing them in r²SCAN moved atoms by up to 0.08 Å. That took 2 steps for the interstitial and 1 step for the saddle.", "The easiest path, which crosses the crystal along ⟨100⟩, or along a like direction in a separate row, takes 0.11 eV without a size correction, by a calculation that rests partly on structures which only the potential relaxed.", "In the supercell the potential has 0.27 eV for the saddle that limits its own easiest path, and on the same structures, with no atom moved, a second potential, PET-OMat, has 0.12 eV.", "The search follows a limited number of forms and hops, and can miss a lower path. Of 3 candidate hops, 2 were followed to a saddle."]}, "run_times": {"this_property": ["The learned potential PET-MAD, relaxations and nudged elastic bands for an interstitial's hops (81 atoms, at least 2 paths, minima and saddles relaxed again with 321 atoms): 4.8 min on 16 vCPUs (AMD EPYC).", "The learned potential PET-MAD, finite-difference Hessian to precondition DFT's steps, 2 runs (81 atoms): 94 to 95 s each on 4 vCPUs (AMD EPYC).", "r²SCAN single point, 5 runs (81 atoms, 1 k-point, charged cell): 50 to 62 s each on 4 vCPUs (Intel Xeon), summing to 4.8 min.", "Together these used 1.8 vCPU-hours."]}}